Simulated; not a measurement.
{"formula": "BiHgOS", "space_group": "C2", "property": "spin–orbit splittings at the band edges", "method": {"name": "r²SCAN with spin–orbit coupling", "program": "dft", "known_error": "In our tests on 11 semiconductors with no atom heavier than tellurium, r²SCAN's split-off energies were typically 5% under the measured ones (in Carrier and Wei, arXiv:cond-mat/0403409), while its gaps are usually too narrow, and its spin splittings have had only one test against measurement (Sakano et al., arXiv:1205.3005)."}, "notes": ["The bands, and so the gap, were made self-consistent with spin–orbit coupling, with no atom moved.", "Coordinates of k are in the reciprocal axes of the conventional cell.", "The remaining notes are on the crystal's structure and ground state.", "Without spin–orbit coupling, the gap in r²SCAN of a compound of Pb, Bi or Po can be far wider than the real one, as it is in PbTe and Bi₂Te₃.", "With spin–orbit coupling a gap in r²SCAN is usually too narrow, so it needn't be nearer the real one than the gap without."], "values": {"r²SCAN_gap_without_the_coupling_eV": 2.02, "r²SCAN_gap_with_the_coupling_eV": 1.84, "valence_top_at": "near k = (0.34, 0.49, −0.21)", "conduction_bottom_at": "near k = (0.87, 0, −0.69)", "valence_spin_splitting_meV": 6, "conduction_spin_splitting_meV": 170, "conduction_spin_splitting_coefficient_α_eV_Å": 0.62}, "structure": {"cell": {"a": 5.518, "b": 5.494, "c": 11.552, "beta": 99.07}, "sites": [["Bi", "4c", 0.202, 0, 0.889], ["Hg", "4c", 0.1162, 0.1003, 0.4102], ["O", "2a", 0, 0.2628, 0], ["O", "2a", 0, 0.7637, 0], ["S", "4c", 0.174, 0.5279, 0.7531]], "relaxed_in": "r²SCAN", "starting_structure": "a calculated one from the Open Quantum Materials Database"}, "ground_state": {"method": "r²SCAN", "program": "dft", "energy_above_hull_meV_per_atom": 11, "magnetic_order": "none"}, "notes_on_the_results": {"notes": ["Without the coupling, neither edge is a threefold level that lies clear of the other bands, so no split-off energy is given.", "Spins at the valence edge: the band's two branches lie 6.0 meV apart. The edge is a valley away from the k-points at which time reversal makes them meet, so it has no linear coefficient. Of such points the band comes nearest to the edge at the zone-boundary point k = (0.5, 0.5, −0.5), 2.7 meV lower, near which its branches part by 2αk, with α of 0.10 eV Å roughly along [1 −3 −1], 0.06 roughly along [2 2 −1], and next to nothing at right angles to both.", "Spins at the conduction edge: the band's two branches lie 166 meV apart. The edge lies 0.190 Å⁻¹ from the zone-boundary point k = (1, 0, −0.5), where time reversal makes them meet, and 87 meV lower than the band there. Near that point they part by 2αk, with a linear coefficient α of 0.62 eV Å roughly along [1 0 0], 0.33 along [0 1 0], and next to nothing at right angles to both. The spins turn the opposite way to k as k goes round the point, in Dresselhaus's pattern. Their component along any one axis makes up at most 79% of their squared length, with each direction of k weighted by its splitting squared. Rashba's pattern makes up 7% of the spins' squared length, with the same weights."]}, "run_times": {"this_property": ["r²SCAN+SOC single point with band energies (8 atoms, 48 k-points, with a search for the band edges over many further k-points): 24 s on 16 vCPUs (Intel Xeon)."]}}